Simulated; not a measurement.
{"formula": "Co2PdPtGe2", "space_group": "P4mm", "property": "band gap", "method": {"name": "HSE06, without phonons or spin–orbit coupling", "program": "dft", "known_error": "In our tests HSE06 closed several narrow gaps, of up to 0.3 eV, and an optical one of 0.75 eV. A zero can also be false where the real crystal has a lower symmetry."}, "notes": ["The remaining notes are on the crystal's structure and ground state.", "r²SCAN puts the magnetic metals Cr, Fe and Co too low in energy beside many of their compounds, so one that has been made can seem unstable, most of all where that element is among its competing phases.", "r²SCAN can give a metal moments that are too large, or that the real one lacks, and can choose the wrong order."], "caution": "The crystal's structure or ground state is in some doubt; see the notes after the results.", "values": {"band_gap_eV": 0.0}, "structure": {"cell": {"a": 3.634, "c": 6.233}, "sites": [["Co", "2c", 0.5, 0, 0], ["Pd", "1a", 0, 0, 0.3578], ["Pt", "1b", 0.5, 0.5, 0.6455], ["Ge", "1a", 0, 0, 0.7499], ["Ge", "1b", 0.5, 0.5, 0.2489]], "relaxed_in": "r²SCAN", "starting_structure": "a calculated one from the Open Quantum Materials Database"}, "ground_state": {"method": "r²SCAN", "program": "dft", "energy_above_hull_meV_per_atom": 115, "band_gap_eV": 0.0, "band_gap_with_spin_orbit_eV": 0.0, "magnetic_order": "antiferromagnetic"}, "notes_on_the_results": {"notes": ["The valence and conduction bands overlap, by at least 0.63 eV.", "The remaining notes are on the crystal's structure and ground state.", "In its magnetic order, a distortion strains the crystal by up to 1.4% and shifts atoms by up to 0.06 Å, which is averaged out in the structure that is given."]}, "run_times": {"this_property": ["HSE06 single point with band energies (24 atoms, 54 k-points, bands at 6 k-points, spin-polarised): 3.0 min on 32 vCPUs (AMD EPYC).", "HSE06 single point (24 atoms, 54 k-points, spin-polarised): 4.5 min on 16 vCPUs (AMD EPYC).", "Together these used 2.8 vCPU-hours."]}}